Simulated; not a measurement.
{"formula": "CsRb2LaCl6", "space_group": "R3", "property": "band gap", "method": {"name": "HSE06, without phonons or spin–orbit coupling, but for the values that name the coupling", "program": "dft"}, "notes": ["HSE06's band edges were sought on its k-mesh, at points where the ground state's bands lie at or near their edges, and where its own levels pointed to a narrower gap. So a place that symmetry doesn't fix is usually taken from those bands, and is only rough.", "Coordinates of k are in the reciprocal axes of the conventional cell."], "values": {"band_gap_eV": 6.54, "gap_type": "indirect", "valence_top_at": "near k = (0.6, −0.47, 0.27)", "conduction_bottom_at": "Γ", "least_direct_gap_eV": 6.63, "least_direct_gap_at": "Γ", "band_gap_with_spin_orbit_eV": 6.45}, "structure": {"cell": {"a": 8.137, "c": 20.221}, "sites": [["Cs", "3a", 0, 0, 0], ["Rb", "3a", 0, 0, 0.2143], ["Rb", "3a", 0, 0, 0.7287], ["La", "3a", 0, 0, 0.514], ["Cl", "9b", -0.0076, 0.7325, 0.6028], ["Cl", "9b", 0.057, 0.3498, 0.1122]], "relaxed_in": "r²SCAN+rVV10", "starting_structure": "a calculated one from the Alexandria database"}, "ground_state": {"method": "r²SCAN+rVV10", "program": "dft", "energy_above_hull_meV_per_atom": 77, "band_gap_eV": 5.34, "magnetic_order": "none"}, "notes_on_the_results": {"notes": ["The gap with spin–orbit coupling is HSE06's, less the 0.09 eV that the coupling takes from the gap in r²SCAN on this structure."], "on_the_method": {"known_error": "In our tests on 19 halides to which it gave over 6 eV, HSE06 was 2 eV narrower than the measured gap on average."}}, "run_times": {"this_property": ["HSE06 single point with band energies (10 atoms, 16 k-points, bands at 5 k-points): 24 s on 16 vCPUs (Intel Xeon).", "r²SCAN single point, 2 runs (10 atoms): 6 s (3×3×3 k-mesh) and 19 s (5×5×5 k-mesh) on 4 vCPUs.", "r²SCAN single point with band energies, 2 runs (10 atoms, 3×3×3 k-mesh): 22 s (bands at 41 k-points) and 34 s (bands at 43 k-points) on 4 vCPUs (Intel Xeon).", "r²SCAN+SOC single point with band energies (10 atoms, 3×3×3 k-mesh, with a search for the band edges over many further k-points): 41 s on 16 vCPUs (Intel Xeon).", "Together these used 23 vCPU-minutes.", "Of these, the runs added for a study of the band edges with spin–orbit coupling (methods run: r²SCAN, r²SCAN+SOC) used 16 vCPU-minutes.", "A calculation may also rest on runs that weren't added for it."]}}